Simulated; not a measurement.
{"material": "amorphous Hf₁O₁.₂₂N₀.₅₂ on 4H-SiC", "family": "amorphous insulators on GaN and silicon carbide", "design": {"channel": "4H-SiC", "host": "Hf", "guest": "Hf", "share": 0.2, "nitrogen": 0.3}, "what": "one cell of amorphous Hf₁O₁.₂₂N₀.₅₂", "formula": "Hf38N20O46", "method": "Quenched from the melt with the learned potential PET-MAD, which also gave the vibrations, and relaxed with its cell in r²SCAN (our DFT code). The gap with vibrations is from one snapshot, so its difference from the gap at rest is noisy. A gap is at Γ. It passes over one filled level for every 20 anions, and up to as many empty ones that are spread over fewer than ten atoms. The optical permittivity is from r²SCAN in VASP.", "check_against_measurements": {"summary": "Barriers for holes were compared with 18 photoemission values from three groups, mostly of simple oxides on GaN. A change of insulator within one group's values was 0.63 eV off, against 1.03 eV for predicting no change, but among the metal oxides alone it was hardly better than predicting no change. Barriers for electrons failed the same check (1.6 eV off, no better than no change), and oxynitrides, the interface's own dipole and the other properties are unchecked.", "properties": {"barrier for holes": {"bar": "missed, with an error in a change of 0.63 eV, where 0.5 was allowed and predicting no change gives 1.03", "least_change_taken_as_resolved": "0.65 eV"}}, "failed": {"barrier for electrons": "an error in a change of 1.63 eV, against a bar of 0.50 and 1.60 for predicting no change"}}, "known_limit": "Against 12 measured cases on GaN and SiC, ten of this method's conduction edges were within about 0.8 eV, as often high as low. MgO's was about 3 eV too low, and that of an oxide of Al and Ti 1.5 eV too high. So a change in the barrier for electrons between insulators was no better than predicting none.", "caveats": ["By our own rule, a cell is partly crystallised if its cations' strongest Bragg peak is over half a perfect crystal's. Glassy ones have 0.15 to 0.4 of it, and some lie between.", "The hybrid's gaps of these glasses can miss those of real films by about 2 eV either way. Silica's is 9.9 eV against a measured 8.9 (Afanas'ev and Stesmans, 2000), and MgO's barriers on GaN are 2.3 eV for holes and 0.1 for electrons, against a measured 1.2 and 2.8 (Supardan and colleagues, 2019)."], "quench_ps": 13.8, "partly_crystallised": false, "density_g_cm3": 9.69, "optical_permittivity_zz": 5.315, "gap_ev": {"r2scan": 3.29, "hse06": 4.107, "dielectric_dependent_pbe0": 4.36, "dielectric_dependent_pbe0_with_vibrations": 4.23}, "cations": {"Hf": {"anions_around": 6.342, "median_bond_angstrom": 2.139}}, "largest_force_left_ev_angstrom": 0.033, "structure_from_learned_potential": {"lattice_angstrom": [[11.036, 0.0, 0.0], [0.0, 11.036, 0.0], [0.0, 0.0, 11.036]], "sites_fractional": [["O", 0.8539, 0.5556, 0.2813], ["O", 0.7816, 0.4029, 0.8062], ["O", 0.4954, 0.6158, 0.2468], ["O", 0.9394, 0.2397, 0.7697], ["N", 0.7327, 0.1973, 0.275], ["O", 0.8051, 0.4117, 0.4761], ["Hf", 0.1245, 0.1111, 0.9928], ["Hf", 0.7311, 0.8851, 0.0864], ["Hf", 0.5472, 0.7688, 0.8284], ["O", 0.8071, 0.9967, 0.4829], ["Hf", 0.5499, 0.0663, 0.9458], ["O", 0.1785, 0.7547, 0.5752], ["N", 0.3632, 0.7772, 0.4146], ["Hf", 0.6797, 0.6029, 0.3156], ["Hf", 0.702, 0.0354, 0.6403], ["O", 0.9822, 0.5246, 0.0011], ["Hf", 0.3482, 0.326, 0.0011], ["O", 0.495, 0.1982, 0.076], ["N", 0.6352, 0.8592, 0.6732], ["O", 0.4329, 0.503, 0.4672], ["Hf", 0.785, 0.7217, 0.6276], ["Hf", 0.9648, 0.4606, 0.4039], ["Hf", 0.5145, 0.7974, 0.5401], ["O", 0.2574, 0.5195, 0.6148], ["N", 0.2869, 0.0395, 0.3412], ["N", 0.4734, 0.4284, 0.1037], ["Hf", 0.1508, 0.2463, 0.2886], ["O", 0.2472, 0.2794, 0.4439], ["O", 0.1472, 0.1601, 0.6735], ["N", 0.8311, 0.9534, 0.2396], ["Hf", 0.8774, 0.3796, 0.6567], ["O", 0.5742, 0.647, 0.974], ["O", 0.3963, 0.1865, 0.8744], ["N", 0.588, 0.1121, 0.4947], ["Hf", 0.676, 0.023, 0.3391], ["N", 0.0654, 0.103, 0.1883], ["Hf", 0.1987, 0.3316, 0.6228], ["N", 0.1517, 0.6281, 0.8204], ["O", 0.6649, 0.752, 0.2064], ["Hf", 0.9692, 0.1208, 0.6216], ["N", 0.6328, 0.131, 0.787], ["N", 0.0178, 0.366, 0.2575], ["O", 0.271, 0.5217, 0.2946], ["Hf", 0.1078, 0.463, 0.8924], ["Hf", 0.3013, 0.0734, 0.7457], ["Hf", 0.4054, 0.1008, 0.2023], ["Hf", 0.2751, 0.871, 0.9577], ["N", 0.5422, 0.9803, 0.2012], ["O", 0.0866, 0.5716, 0.47], ["O", 0.6719, 0.632, 0.76], ["Hf", 0.2211, 0.8992, 0.4765], ["O", 0.2621, 0.3849, 0.8004], ["Hf", 0.9652, 0.9083, 0.8526], ["Hf", 0.4207, 0.6092, 0.0663], ["N", 0.496, 0.4631, 0.7946], ["N", 0.6386, 0.6511, 0.5014], ["O", 0.8049, 0.2096, 0.5801], ["O", 0.8523, 0.834, 0.9692], ["O", 0.2914, 0.2827, 0.1815], ["O", 0.8655, 0.7529, 0.4663], ["O", 0.2842, 0.5071, 0.9853], ["O", 0.1135, 0.8677, 0.0492], ["Hf", 0.2721, 0.6098, 0.4505], ["Hf", 0.93, 0.8961, 0.3931], ["O", 0.441, 0.6806, 0.6726], ["N", 0.7213, 0.0754, 0.0289], ["O", 0.1032, 0.8419, 0.3345], ["Hf", 0.3994, 0.1454, 0.4796], ["O", 0.6223, 0.4214, 0.3107], ["Hf", 0.6447, 0.3106, 0.1263], ["Hf", 0.4801, 0.8097, 0.2608], ["O", 0.4698, 0.2437, 0.3332], ["Hf", 0.5171, 0.2793, 0.7484], ["O", 0.7168, 0.4844, 0.0859], ["O", 0.3535, 0.78, 0.1256], ["O", 0.0525, 0.9939, 0.5065], ["O", 0.5933, 0.87, 0.4021], ["Hf", 0.1679, 0.9497, 0.2022], ["O", 0.6021, 0.3563, 0.5979], ["N", 0.293, 0.027, 0.0701], ["Hf", 0.0629, 0.6357, 0.66], ["N", 0.8697, 0.0128, 0.7351], ["Hf", 0.679, 0.2801, 0.4384], ["O", 0.0223, 0.3151, 0.5287], ["O", 0.3755, 0.7161, 0.898], ["O", 0.1582, 0.2861, 0.98], ["O", 0.5927, 0.884, 0.9595], ["O", 0.6269, 0.3082, 0.9356], ["Hf", 0.5469, 0.5274, 0.6092], ["Hf", 0.4235, 0.4244, 0.2883], ["Hf", 0.3236, 0.567, 0.7849], ["Hf", 0.8973, 0.4462, 0.1283], ["O", 0.9497, 0.0775, 0.9663], ["Hf", 0.654, 0.4934, 0.9017], ["O", 0.9466, 0.772, 0.7218], ["O", 0.8843, 0.5669, 0.627], ["N", 0.1608, 0.9853, 0.8473], ["O", 0.3486, 0.9844, 0.5864], ["O", 0.4122, 0.9472, 0.8388], ["Hf", 0.8681, 0.126, 0.1503], ["O", 0.0486, 0.4399, 0.7177], ["Hf", 0.7996, 0.2006, 0.8878], ["N", 0.8399, 0.2864, 0.0562], ["N", 0.3739, 0.2279, 0.6415]]}, "structure_after_r2scan": {"lattice_angstrom": [[11.076, 0.299, -0.153], [0.299, 11.005, -0.076], [-0.153, -0.076, 10.975]], "sites_fractional": [["O", 0.8485, 0.5522, 0.2776], ["O", 0.771, 0.3825, 0.7949], ["O", 0.4938, 0.6207, 0.2451], ["O", 0.9566, 0.2386, 0.7855], ["N", 0.7322, 0.1887, 0.2793], ["O", 0.807, 0.4125, 0.4816], ["Hf", 0.1169, 0.1232, 0.9829], ["Hf", 0.7302, 0.8758, 0.0942], ["Hf", 0.5466, 0.7653, 0.832], ["O", 0.7945, 0.9611, 0.491], ["Hf", 0.5575, 0.0654, 0.9433], ["O", 0.1719, 0.7613, 0.5681], ["N", 0.3574, 0.7782, 0.415], ["Hf", 0.6744, 0.5941, 0.3148], ["Hf", 0.7056, 0.0279, 0.6465], ["O", 0.9651, 0.515, 0.9877], ["Hf", 0.3466, 0.3272, 0.9999], ["O", 0.4942, 0.1962, 0.0754], ["N", 0.6328, 0.8599, 0.6796], ["O", 0.4319, 0.511, 0.4638], ["Hf", 0.7773, 0.7213, 0.6209], ["Hf", 0.9628, 0.4656, 0.4056], ["Hf", 0.4931, 0.8217, 0.5516], ["O", 0.2614, 0.5224, 0.6132], ["N", 0.2855, 0.0395, 0.3348], ["N", 0.467, 0.4275, 0.1084], ["Hf", 0.1525, 0.2458, 0.2868], ["O", 0.2561, 0.289, 0.4385], ["O", 0.158, 0.1649, 0.6627], ["N", 0.834, 0.9459, 0.2461], ["Hf", 0.8903, 0.3799, 0.6607], ["O", 0.5737, 0.6434, 0.9782], ["O", 0.4004, 0.1879, 0.8705], ["N", 0.5967, 0.117, 0.499], ["Hf", 0.6747, 0.017, 0.343], ["N", 0.066, 0.1066, 0.1817], ["Hf", 0.2033, 0.3377, 0.6186], ["N", 0.1488, 0.6416, 0.8178], ["O", 0.6632, 0.7524, 0.2175], ["Hf", 0.9787, 0.1103, 0.6468], ["N", 0.6352, 0.1325, 0.7887], ["N", 0.0196, 0.3703, 0.2582], ["O", 0.2692, 0.5316, 0.2867], ["Hf", 0.1116, 0.4776, 0.8956], ["Hf", 0.3089, 0.0797, 0.7432], ["Hf", 0.4029, 0.1005, 0.1954], ["Hf", 0.2747, 0.877, 0.9455], ["N", 0.5443, 0.9773, 0.1993], ["O", 0.0884, 0.5698, 0.4684], ["O", 0.6748, 0.6298, 0.7592], ["Hf", 0.2172, 0.9057, 0.472], ["O", 0.2704, 0.3904, 0.8028], ["Hf", 0.9683, 0.8943, 0.8707], ["Hf", 0.4192, 0.611, 0.0677], ["N", 0.4998, 0.4713, 0.791], ["N", 0.6399, 0.6547, 0.4972], ["O", 0.8249, 0.2006, 0.5785], ["O", 0.8545, 0.8228, 0.9795], ["O", 0.286, 0.2837, 0.1773], ["O", 0.8879, 0.7315, 0.4727], ["O", 0.282, 0.5148, 0.9864], ["O", 0.1088, 0.8711, 0.0306], ["Hf", 0.2682, 0.6149, 0.4472], ["Hf", 0.9325, 0.881, 0.4001], ["O", 0.4394, 0.6882, 0.671], ["N", 0.7228, 0.0687, 0.031], ["O", 0.1061, 0.8477, 0.3273], ["Hf", 0.4067, 0.1467, 0.4755], ["O", 0.6175, 0.414, 0.3144], ["Hf", 0.6427, 0.3079, 0.1292], ["Hf", 0.4757, 0.8113, 0.2658], ["O", 0.4656, 0.2369, 0.3275], ["Hf", 0.5201, 0.285, 0.7457], ["O", 0.7104, 0.4802, 0.0929], ["O", 0.3475, 0.7899, 0.125], ["O", 0.044, 0.9906, 0.51], ["O", 0.5704, 0.883, 0.4116], ["Hf", 0.1678, 0.9482, 0.192], ["O", 0.5957, 0.3576, 0.5921], ["N", 0.2845, 0.0322, 0.0619], ["Hf", 0.0582, 0.6452, 0.654], ["N", 0.8694, 0.016, 0.7519], ["Hf", 0.6905, 0.2774, 0.4442], ["O", 0.0298, 0.3257, 0.5267], ["O", 0.3759, 0.7168, 0.8973], ["O", 0.1571, 0.2957, 0.9747], ["O", 0.5972, 0.881, 0.9603], ["O", 0.6211, 0.311, 0.9378], ["Hf", 0.5508, 0.5363, 0.6049], ["Hf", 0.4176, 0.421, 0.2906], ["Hf", 0.3241, 0.5712, 0.7817], ["Hf", 0.8951, 0.4403, 0.1242], ["O", 0.947, 0.069, 0.9712], ["Hf", 0.6579, 0.4897, 0.9002], ["O", 0.9393, 0.7785, 0.7224], ["O", 0.8845, 0.565, 0.638], ["N", 0.1608, 0.9975, 0.836], ["O", 0.3597, 0.9791, 0.5822], ["O", 0.4134, 0.9419, 0.8339], ["Hf", 0.868, 0.116, 0.1549], ["O", 0.0573, 0.442, 0.7209], ["Hf", 0.8031, 0.1911, 0.8852], ["N", 0.837, 0.2788, 0.0609], ["N", 0.3782, 0.2267, 0.6388]]}, "run_times": ["r²SCAN and HSE06 on the channel's crystal in our DFT code (8 atoms): 8 s on 16 vCPUs (Intel Xeon).", "melt, quench and vibrations of the glass with PET-MAD, 6 runs (104 atoms): 945 to 2,884 s each on 4 vCPUs (AMD EPYC, Intel Xeon).", "r²SCAN relaxation of the glass in our DFT code, 6 runs (104 atoms): 218 to 362 s each on 16 vCPUs (AMD EPYC, Intel Xeon).", "levels of the glass in our DFT code, once with HSE06 and twice with dielectric-dependent PBE0, 6 runs (104 atoms): 527 to 971 s each on 16 vCPUs (AMD EPYC, Intel Xeon).", "melt and quench of the insulator on the channel with PET-MAD, 10 runs (277 atoms): 657 to 1,620 s each on 16 vCPUs (AMD EPYC, Intel Xeon).", "r²SCAN relaxation of the stack in our DFT code, 10 runs (373 atoms): 252 to 827 s each on 16 vCPUs (AMD EPYC, Intel Xeon)."]}